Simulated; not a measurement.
{"formula": "Tb(SO4)(OH)", "space_group": "P2_1/c", "property": "orbital make-up of the electronic states", "method": {"name": "r²SCAN, with Löwdin's projections of the states", "program": "our DFT code", "known_error": "In our tests on 61 crystals, our DFT code and VASP agreed within 0.05 eV on a centre and 1 point on a share nine times in ten, but another choice of orbitals often changes a share by 10 to 60% of itself, and typically moves a centre by 0.1 eV, or by 0.3 for an early metal's d and 0.7 for a metal's p."}, "notes": ["Our DFT code projects the states on free atoms' orbitals, made orthogonal by Löwdin's method, and our own script averages over energy, so counts and shares are approximate.", "A shell's centre is the mean energy of the middle 80% of its filled states, over all its element's atoms, and its marks are the means around their 10% and 90% points. Its count includes its share of the bonds, so a formally empty shell has one too.", "What a shell has below the lowest energy that is counted, as in the 2s bands of N, O and F, is left out, so its count can be short.", "Energies are from the valence-band top, and states are counted down to −12 eV. A shell may have gaps between its marks, so its centre is a mean and needn't be a level. Weight in a distant band can pull a mark far out, and the centre too.", "The shares of the highest filled and the lowest empty state are means over any states that are degenerate with them. Those within 0.3 eV can differ, since a flatter band nearby can outweigh that state.", "The rest of the states lies in shells that aren't named, such as most elements' outer s, or in no orbital, as between the atoms. Most metals' empty p shells aren't projected on, so their neighbours' counts and shares take in part of that weight.", "The d shell of Tb is wide enough to take in part of the neighbours' states, so its weight in the filled states can be too high.", "The remaining notes are on the crystal's structure and ground state.", "Tb is calculated as trivalent, with its 4f electrons held in the core, so their moment and levels are left out. Its PAW file is pslibrary's, regenerated with an added f projector that was set by agreement with VASP.", "Tb's filled 4f level can really lie above the anions' bands, and narrow the gap greatly.", "The gap in r²SCAN is usually too narrow, unless a real 4f level lies inside it."], "structure": {"cell": {"a": 7.989, "b": 10.945, "c": 11.042, "beta": 132.5}, "sites": [["Tb", "4e", 0.2109, 0.0618, 0.3723], ["Tb", "4e", 0.2777, 0.5758, 0.5895], ["H", "4e", 0.0466, 0.12, 0.8821], ["H", "4e", 0.4493, 0.5874, 0.1431], ["S", "4e", 0.1336, 0.1713, 0.6345], ["S", "4e", 0.4091, 0.691, 0.366], ["O", "4e", 0.0293, 0.5459, 0.6298], ["O", "4e", 0.0482, 0.5953, 0.9027], ["O", "4e", 0.0962, 0.1995, 0.1565], ["O", "4e", 0.125, 0.1721, 0.4973], ["O", "4e", 0.2297, 0.6277, 0.3497], ["O", "4e", 0.3189, 0.7376, 0.206], ["O", "4e", 0.3542, 0.1263, 0.7832], ["O", "4e", 0.4069, 0.1045, 0.0711], ["O", "4e", 0.4854, 0.0126, 0.3566], ["O", "4e", 0.4933, 0.7058, 0.9799]], "relaxed_in": "r²SCAN", "starting_structure": "a measured one from the Crystallography Open Database"}, "values": {"filled_shells": {"Tb 5d": {"electrons_per_atom": 1.1, "centre_eV": -3.62, "lower_mark_eV": -7.4, "upper_mark_eV": -1.0}, "H 1s": {"electrons_per_atom": 0.3, "centre_eV": -5.1, "lower_mark_eV": -6.3, "upper_mark_eV": -3.8}, "S 3p": {"electrons_per_atom": 1.2, "centre_eV": -6.2, "lower_mark_eV": -6.7, "upper_mark_eV": -3.8}, "O 2p": {"electrons_per_atom": 4.9, "centre_eV": -2.71, "lower_mark_eV": -6.6, "upper_mark_eV": -0.4}}, "shares_within_0.3_eV_of_the_valence_band_top_percent": {"O 2p": 98, "Tb 5d": 1, "the rest": 1}, "shares_within_0.3_eV_of_the_conduction_band_bottom_percent": {"Tb 5d": 80, "O 2p": 5, "S 3p": 4, "H 1s": 2, "the rest": 9}, "shares_of_the_highest_filled_state_percent": {"O 2p": 98, "Tb 5d": 1, "the rest": 1}, "shares_of_the_lowest_empty_state_percent": {"Tb 5d": 54, "H 1s": 4, "O 2p": 4, "S 3p": 3, "the rest": 35}}, "ground_state": {"method": "r²SCAN", "program": "our DFT code", "energy_above_hull_meV_per_atom": 0, "magnetic_order_without_4f_moments": "none"}, "run_times": {"this_property": ["Our DFT code, r²SCAN single point with density of states (64 atoms, 36 k-points, 245-point k-mesh for the density of states): 6.7 min on 16 vCPUs (AMD EPYC)."]}}